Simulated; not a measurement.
{"formula": "Rb3Ce2SnS6", "space_group": "C2/m", "property": "Mössbauer parameters", "of": {"nucleus": "119Sn"}, "method": {"name": "r²SCAN+rVV10", "program": "dft", "known_error": "In our tests its isomer shifts missed 27 measured ones by 0.12 mm/s on average, and its splittings were typically a quarter off, and too large for tin(II)."}, "notes": ["The parameters are for atoms at rest. Velocities are for the γ ray of 23.87 keV. The splitting has the sign of eQVzz, for the excited level's tabulated quadrupole moment Q of −132 mb (Stone, IAEA, INDC(NDS)-0833, 2021).", "The hyperfine field rests on the calculated magnetic order, leaves out its orbital and dipolar parts, and isn't given as a value. At Sb in Pd₂MnSb it was 15% too large (Phys. Rev. C 13, OSTI 7362589).", "The isomer shift is against CaSnO₃ or SnO₂, from the density at the nucleus by a straight line that is fitted to the measured shifts of 27 sites. How well it ranks similar crystals hasn't been tested.", "Spin–orbit coupling is left out, which can move the gradients at and beside Ce and Sn. In our tests it moved some heavy elements' by next to nothing, and Bi's in Bi₂Se₃ by over half.", "The gradients are those of the magnetic state, whose order, uneven filling of the orbitals or slight distortion can give a site a gradient or an asymmetry that the structure's symmetry forbids.", "The remaining notes are on the crystal's structure and ground state.", "r²SCAN leaves the 4f electron of trivalent Ce at the Fermi level, which can make an insulator a metal. A partly filled 4f shell has several states in r²SCAN, and a calculation can end in one that is up to 0.1 eV per atom above the lowest.", "r²SCAN+rVV10 can give a metal moments that are too large, or that the real one lacks, and can choose the wrong order."], "caution": "The crystal's structure or ground state is in some doubt; see the notes after the results.", "values": {"sites": {"Sn": {"isomer_shift_mm_per_s": 3.96, "quadrupole_splitting_mm_per_s": 0.04, "Vzz_1e21_V_per_m2": -0.45, "asymmetry": 0.32, "Vzz_axis": "at 26° to its shortest bond (to S)", "contact_hyperfine_field_T": null}}}, "structure": {"cell": {"a": 7.282, "b": 12.598, "c": 7.9, "beta": 107.81}, "sites": [["Rb", "2a", 0, 0, 0], ["Rb", "4g", 0, 0.3397, 0], ["Ce", "4h", 0, 0.1672, 0.5], ["Sn", "2d", 0, 0.5, 0.5], ["S", "4i", 0.2189, 0, 0.6948], ["S", "8j", 0.2392, 0.3268, 0.6976]], "relaxed_in": "r²SCAN+rVV10", "starting_structure": "a calculated one from the Alexandria database"}, "ground_state": {"method": "r²SCAN+rVV10", "program": "dft", "energy_above_hull_meV_per_atom": 27, "magnetic_order": "antiferromagnetic", "kind_of_order_is_decided_in_this_method": false}, "notes_on_the_results": {"notes": ["At Sn the calculation gives a contact hyperfine field of size 0.6 T.", "By Löwdin's projections, Sn's valence shell holds 1.90 s and 1.59 p electrons, of which the p orbital along the axis of Vzz holds 0.54 electrons, and the two across it 0.53 each on average. These counts move charge from anions to cations, so they compare only between sites with like neighbours, and to about 0.03 electron. In our tests an imbalance of under 0.2 electron followed the gradient poorly. In a few test crystals an s electron was worth about +3.6 mm/s of shift, and a p electron −0.4.", "The remaining notes are on the crystal's structure and ground state.", "The magnetic order is undecided, since the states that were compared may fill their orbitals differently.", "The ground state's Fermi level lies less than 0.1 eV above a gap of about 0.3 eV, with 2 electrons between them for every 24 atoms, and less than 0.1 eV below a gap of about 0.7 eV, with 2 holes between them for every 24 atoms."]}, "run_times": {"this_property": ["r²SCAN+rVV10 single point with electric field gradients, 2 runs (24 atoms, spin-polarised): 7.9 min (320 k-points) and 9.1 min (147 k-points) on 16 vCPUs.", "r²SCAN+rVV10 single point (24 atoms, 147 k-points, spin-polarised): 9.2 min on 16 vCPUs (Intel Xeon).", "Together these used 7.0 vCPU-hours."]}}